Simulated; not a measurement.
{"formula": "Ac3PN5", "space_group": "I4/mcm", "property": "band gap", "method": {"name": "HSE06, without phonons or spin–orbit coupling", "program": "dft", "known_error": "In our tests HSE06 and r²SCAN disagreed on which magnets are half-metals, as on Co₂MnSi and Co₂FeSi, and we have no test of one spin's gap against measurement."}, "notes": ["HSE06 exaggerates a metal's splitting of the spins, and can make a half-metal of one that really has no such gap, or no moments.", "The calculation keeps the crystal's symmetry, so it could miss a gap that needs orbitals or charges to order, or atoms to pair.", "The remaining notes are on the crystal's structure and ground state.", "r²SCAN can give a metal moments that are too large, or that the real one lacks, and can choose the wrong order."], "values": {"band_gap_eV": 0.0, "gap_of_one_spin_eV": 3.17, "sizes_of_the_largest_moments_within_atomic_spheres_μB": {"N": 0.33}}, "structure": {"cell": {"a": 7.137, "c": 11.217}, "sites": [["Ac", "4a", 0, 0, 0.25], ["Ac", "8h", 0.1825, 0.6825, 0], ["P", "4b", 0, 0.5, 0.25], ["N", "4c", 0, 0, 0], ["N", "16l", 0.1289, 0.6289, 0.3413]], "relaxed_in": "r²SCAN", "starting_structure": "a calculated one from the Alexandria database"}, "ground_state": {"method": "r²SCAN", "program": "dft", "energy_above_hull_meV_per_atom": 0, "band_gap_eV": 0.0, "band_gap_with_spin_orbit_eV": 0.0, "magnetic_order": "ferromagnetic"}, "notes_on_the_results": {"notes": ["It is a half-metal in HSE06: the majority spin has a gap of 3.17 eV, with the Fermi level about 0.4 eV above the gap's lower edge.", "In r²SCAN it isn't a half-metal."]}, "run_times": {"this_property": ["HSE06 single point with band energies (18 atoms, 32 k-points, bands at 8 k-points, spin-polarised): 73 s on 32 vCPUs (Intel Xeon)."]}}